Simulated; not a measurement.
{"formula": "Rh2IrTe6", "space_group": "C2/m", "property": "electric field gradients and quadrupole couplings", "method": {"name": "r²SCAN", "program": "dft", "known_error": "These runs use's own PAW data, which differ from the ground state's."}, "notes": ["The gradients are for atoms at rest. Vzz is the tensor's principal value of largest size. A coupling is the size of eQVzz/h, for the isotope's tabulated quadrupole moment Q (Stone, IAEA, INDC(NDS)-0833, 2021). A site's number counts its element's sites in the structure's order.", "Spin–orbit coupling is left out, which can move the gradients at and beside Ir and Te. In our tests it moved some heavy elements' by next to nothing, and Bi's in Bi₂Se₃ by over half."], "caution": "Some of these results are doubtful; see the notes after them.", "structure": {"cell": {"a": 20.096, "b": 4.02, "c": 5.377, "beta": 90.18}, "sites": [["Rh", "4i", 0.3409, 0, 0.5064], ["Ir", "2a", 0, 0, 0], ["Te", "4i", 0.1211, 0, 0.2092], ["Te", "4i", 0.2187, 0, 0.7374], ["Te", "4i", 0.4558, 0, 0.2801]], "relaxed_in": "r²SCAN", "starting_structure": "a calculated one, made by putting other elements into a structure from the Materials Project or the Crystallography Open Database and relaxing it with the learned potential PET-OMat"}, "values": {"sites": {"Rh": {"Vzz_1e21_V_per_m2": -3.05, "asymmetry": 0.76}, "Ir": {"Vzz_1e21_V_per_m2": 8.73, "asymmetry": 0.35, "Vzz_axis": "at 54° to its shortest bond (to Te)", "isotope": "191Ir", "quadrupole_coupling_size_MHz": 172, "highest_NQR_line_MHz": 87.9}, "Te1": {"Vzz_1e21_V_per_m2": 17.6, "asymmetry": 0.45}, "Te2": {"Vzz_1e21_V_per_m2": 28.8, "asymmetry": 0.07}, "Te3": {"Vzz_1e21_V_per_m2": 28.7, "asymmetry": 0.02}}}, "ground_state": {"method": "r²SCAN", "program": "dft", "energy_above_hull_meV_per_atom": 0, "magnetic_order": "none"}, "notes_on_the_results": {"notes": ["By Löwdin's projections in the DFT code, Ir's d orbitals hold 8.13 electrons, and dxy + dx²−y² − (dxz + dyz)/2 − dz² is +0.01, with z along the axis of Vzz. These counts move charge from anions to cations, so they compare only between sites with like neighbours, and to about 0.03 electron. A positive imbalance makes Vzz more positive, but uneven p orbitals, which aren't counted, often outweigh it.", "The gradient at Ir is less sure than the known error says.", "At Rh, Te1, Te2 and Te3, a coarser mesh of k-points may change the gradient by up to a quarter, or by 0.04 × 10²¹ V/m² where it is small."]}, "run_times": {"this_property": ["r²SCAN single point with electric field gradients (9 atoms, 1,760 k-points): 73 s on 16 vCPUs (Intel Xeon).", "r²SCAN single point with electric field gradients on a coarser k-mesh as a check (9 atoms, 960 k-points): 3.2 min on 4 vCPUs (Intel Xeon).", "r²SCAN single point (9 atoms, 400 k-points): 16 s on 16 vCPUs (AMD EPYC).", "Together these used 36 vCPU-minutes."]}}